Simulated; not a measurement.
{"material": "Ni₂Ga₃ on AlGaAs₂(001)", "family": "metallic compounds on III–V and II–VI semiconductors", "design": {"semiconductor": "AlGaAs2", "face": "(001)", "contact": "Ni2Ga3"}, "name": "Ni₂Ga₃ on AlGaAs₂(001)", "semiconductor": "AlGaAs2", "semiconductor_face": "(001)", "contact": "Ni2Ga3", "contact_structure": "relaxed from COD 7221118", "contact_space_group": "P-3m1", "spin": "none, so any magnetic order is left out", "terminating_element": null, "segregated_element": null, "method": "Periodic cells of alternating semiconductor and contact, each with two interfaces and its own orientation of the contact, which takes the strain. The learned potential PET-MAD chose each cell's endings and arrangement. Our DFT code then relaxed all but the semiconductor's middle in r²SCAN (PAW, 480 eV). A barrier joins r²SCAN's Fermi level to the bulk's HSE06 band edges through the electrostatic potential in that middle, with spin–orbit coupling in the valence edge. It and the interface energy are means of the cell's two interfaces. The interface energy is against the bulk semiconductor and the strained contact, whose strain energy is the learned potential's, at the chemical potentials given, and against the pure element for any added atoms. A relaxation has settled once its forces are under 0.12 eV/Å and the next step promises under 0.03 eV, or once they are under 0.35 eV/Å and two steps have gained under 0.03 eV.", "check_against_measurements": {"summary": "This method failed its comparison with measurements on such contacts. Against 47 published barriers of cleanly laid contacts on III–V crystals, nearly all pure metals and two on an antimony-covered face, it was 0.30 eV off (root mean square), and 0.19 eV too low on average. The difference between two contacts on one crystal was 0.22 eV off, which is worse than the 0.17 eV of predicting none, though the difference between two semiconductors under one metal did beat that. These compounds, the ordered alloys and interface energies are unchecked. So these values are this method's, and aren't known to be a real contact's.", "properties": {}}, "notes": ["arsenic's chemical potential is against its layers as r²SCAN relaxed them, which lie much further apart than in grey arsenic", "every interface is clean and at 0 K; the search lets the outer 3 to 4 Å of each crystal mix, which for a reactive metal can take up most or all of the contact, as that may be only 11 Å thick", "the search is short and can miss the lowest arrangement, and the barriers have no image lowering or band bending", "the k-mesh is shifted to leave out the zone's centre, so states at a band's very edge aren't sampled; a negative barrier means that the Fermi level lies in the band, and its size is rough", "VASP supplied the band edges' small steps from the k-mesh to the true extrema, and the spin–orbit shift", "AlGaAs₂ is an ordered crystal, which stands for the alloy with equal parts", "a parent compound's calculated gap is 0.2 to 0.4 eV too narrow, so this crystal's is probably narrower than the real alloy's"], "electron_barrier_eV": 0.88, "hole_barrier_eV": 0.86, "hse06_band_gap_eV": 1.74, "interface_energy_J_per_m2": 1.08, "values_are": "means over the cells", "cells_without_a_result": 0, "barrier_standard_error_eV": 0.1, "barrier_standard_error_is": "from the 0.14 eV by which such a contact's cells usually scatter", "chemical_potentials_against_the_elements_eV": {"Al": -0.89, "Ga": -0.35, "As": -0.45, "Ni": -0.53}, "cells": [{"contact_face": "(10-11)", "contact_strains_percent": [0.9, -0.2], "area_angstrom2": 96.7, "formula": "Al24As54Ga72Ni39", "electron_barrier_eV": 0.89, "hole_barrier_eV": 0.85, "interface_energy_J_per_m2": 1.09, "k_mesh": [4, 2, 1], "largest_force_eV_per_angstrom": 0.037, "relaxation_settled": true, "thickest_mixed_layer_angstrom": 0.0, "contact_atoms": 87, "contact_atoms_over_3.6_angstrom_from_the_semiconductors": 58, "structure_from_the_learned_potential": {"lattice_angstrom": [[8.029, 0.0, 0.0], [0.0, 12.044, 0.0], [2.064, 2.151, 36.448]], "species": ["Ni", "Ni", "Ni", "Ni", "Ni", "Ni", "Ni", "Ni", "Ga", "Ga", "Ga", "Ga", "Ga", "Ga", "Ga", "Ga", "Ga", "Ga", "Ga", "Ga", "Ni", "Ni", "Ni", "Ni", "Ni", "Ni", "Ni", "As", "As", "As", "As", "As", "As", "Al", "Al", "Al", "Al", "Al", "Al", "As", "As", "As", "As", "As", "As", "Ga", "Ga", "Ga", "Ga", "Ga", "Ga", "As", "As", "As", "As", "As", "As", "Al", "Al", "Al", "Al", "Al", "Al", "As", "As", "As", "As", "As", "As", "Ga", "Ga", "Ga", "Ga", "Ga", "Ga", "As", "As", "As", "As", "As", "As", "Al", "Al", "Al", "Al", "Al", "Al", "As", "As", "As", "As", "As", "As", "Ga", "Ga", "Ga", "Ga", "Ga", "Ga", "As", "As", "As", "As", "As", "As", "Al", "Al", "Al", "Al", "Al", "Al", "As", "As", "As", "As", "As", "As", "Ga", "Ga", "Ga", "Ga", "Ga", "Ga", "As", "As", "As", "As", "As", "As", "Ni", "Ni", "Ni", "Ni", "Ni", "Ni", "Ni", "Ni", "Ga", "Ga", "Ga", "Ga", "Ga", "Ga", "Ga", "Ga", "Ga", "Ga", "Ga", "Ga", "Ni", "Ni", "Ni", "Ni", "Ni", "Ni", "Ni", "Ni", "Ga", "Ga", "Ga", "Ga", "Ga", "Ga", "Ga", "Ga", "Ga", "Ga", "Ga", "Ga", "Ni", "Ni", "Ni", "Ni", "Ni", "Ni", "Ni", "Ni", "Ga", "Ga", "Ga", "Ga", "Ga", "Ga", "Ga", "Ga", "Ga", "Ga", "Ga", "Ga"], "cartesian_positions_angstrom": [[1.97, 6.128, -15.451], [5.982, 6.112, -15.433], [7.984, 0.115, -15.435], [4.003, 0.127, -15.398], [7.996, 7.919, -15.331], [3.978, 7.925, -15.318], [1.97, 1.91, -15.31], [5.97, 1.894, -15.288], [1.97, 4.132, -14.07], [8.004, 10.125, -14.057], [5.96, 4.072, -14.009], [5.98, 8.111, -14.015], [1.98, 8.118, -14.015], [7.951, 2.116, -13.984], [1.966, 11.962, -13.956], [3.98, 10.216, -13.924], [6.03, 11.942, -13.935], [3.997, 2.045, -13.893], [7.979, 5.988, -13.824], [3.979, 6.001, -13.791], [7.996, 8.172, -12.659], [3.979, 8.233, -12.63], [8.002, 4.005, -12.583], [1.915, 2.074, -12.588], [3.933, 3.975, -12.575], [6.024, 10.045, -12.494], [1.931, 10.08, -12.471], [1.259, 0.056, -11.413], [6.684, 12.043, -11.376], [5.977, 4.005, -11.355], [1.964, 7.967, -11.342], [5.997, 7.955, -11.326], [1.949, 4.123, -11.31], [6.079, 2.001, -9.972], [1.982, 2.051, -9.965], [1.987, 10.035, -9.955], [6.08, 10.021, -9.951], [6.01, 5.961, -9.904], [1.988, 6.054, -9.825], [4.026, 1.949, -8.598], [4.029, 10.095, -8.584], [0.012, 2.022, -8.496], [0.017, 10.026, -8.494], [7.998, 6.035, -8.475], [4.018, 6.036, -8.492], [4.013, 3.982, -7.129], [4.017, 8.074, -7.116], [4.016, 12.048, -7.094], [0.007, 12.047, -7.09], [-0.002, 4.019, -7.066], [0.002, 8.04, -7.058], [6.024, 0.001, -5.671], [6.007, 4.008, -5.674], [6.012, 8.038, -5.668], [2.013, 0.0, -5.667], [2.02, 4.008, -5.675], [2.023, 8.035, -5.668], [6.022, 10.037, -4.256], [6.022, 2.007, -4.256], [6.022, 6.022, -4.256], [2.007, 10.037, -4.256], [2.007, 2.007, -4.256], [2.007, 6.022, -4.256], [0.0, 10.037, -2.844], [0.0, 2.007, -2.844], [0.0, 6.022, -2.844], [4.015, 10.037, -2.844], [4.015, 2.007, -2.844], [4.015, 6.022, -2.844], [0.0, 0.0, -1.422], [8.029, 4.015, -1.422], [8.029, 8.029, -1.422], [4.015, 12.044, -1.422], [4.015, 4.015, -1.422], [4.015, 8.029, -1.422], [6.022, 0.0, 0.0], [6.022, 4.015, 0.0], [6.022, 8.029, 0.0], [2.007, 0.0, 0.0], [2.007, 4.015, 0.0], [2.007, 8.029, 0.0], [6.022, 10.037, 1.411], [6.022, 2.007, 1.411], [6.022, 6.022, 1.411], [2.007, 10.037, 1.411], [2.007, 2.007, 1.411], [2.007, 6.022, 1.411], [0.0, 10.037, 2.822], [0.0, 2.007, 2.822], [0.0, 6.022, 2.822], [4.015, 10.037, 2.822], [4.015, 2.007, 2.822], [4.015, 6.022, 2.822], [0.0, 0.0, 4.245], [8.029, 4.015, 4.245], [8.029, 8.029, 4.245], [4.015, 12.044, 4.245], [4.015, 4.015, 4.245], [4.015, 8.029, 4.245], [6.021, 0.0, 5.672], [6.023, 4.001, 5.679], [6.024, 8.027, 5.674], [2.008, 0.006, 5.676], [2.007, 3.997, 5.677], [2.008, 8.033, 5.672], [2.002, 6.014, 7.055], [6.034, 6.014, 7.068], [6.028, 10.041, 7.076], [2.01, 10.046, 7.078], [6.017, 1.994, 7.102], [1.993, 1.999, 7.114], [4.011, 5.997, 8.47], [4.021, 10.077, 8.49], [0.012, 5.977, 8.489], [0.004, 10.074, 8.494], [4.008, 1.977, 8.528], [8.011, 1.976, 8.533], [0.032, 8.019, 9.797], [4.026, 8.028, 9.802], [3.992, 4.006, 9.907], [8.005, 3.984, 9.946], [4.018, -0.004, 10.007], [8.024, -0.001, 10.009], [6.046, 8.04, 11.284], [2.03, 8.199, 11.301], [2.007, 3.888, 11.347], [5.971, 4.121, 11.37], [2.01, 11.957, 11.423], [6.018, 11.969, 11.427], [4.028, 8.06, 12.517], [0.033, 8.086, 12.519], [6.044, 2.045, 12.596], [1.979, 1.969, 12.608], [8.012, 3.893, 12.675], [6.035, 9.931, 12.693], [6.088, 6.118, 12.707], [2.025, 9.975, 12.724], [0.137, 6.086, 13.878], [4.001, 6.104, 13.912], [0.009, 10.084, 13.948], [4.041, 10.065, 13.956], [2.078, 3.964, 13.96], [6.015, 0.145, 14.018], [4.015, 1.994, 13.994], [2.042, 0.128, 14.049], [5.972, 3.928, 14.05], [0.004, 1.917, 14.066], [2.036, 7.96, 14.111], [6.066, 8.026, 14.196], [0.04, 4.134, 15.343], [2.025, 10.157, 15.362], [6.043, 10.174, 15.371], [4.002, 4.147, 15.375], [2.054, 5.929, 15.434], [6.042, 5.924, 15.443], [0.007, 11.971, 15.505], [4.04, 11.971, 15.505], [4.029, 2.145, 16.733], [0.021, 2.154, 16.746], [6.042, 8.197, 16.804], [2.03, 8.194, 16.786], [0.025, 6.081, 16.798], [4.047, 6.097, 16.828], [2.028, 0.036, 16.873], [6.037, 0.038, 16.885], [6.048, 3.974, 16.917], [2.011, 3.971, 16.919], [0.023, 9.987, 16.91], [4.027, 9.992, 16.911], [6.053, 6.2, 18.168], [2.026, 6.204, 18.161], [0.016, 0.185, 18.189], [4.036, 0.194, 18.2], [6.04, 2.0, 18.318], [2.03, 1.998, 18.32], [0.019, 8.0, 18.309], [4.038, 8.013, 18.318], [6.035, 4.236, 19.596], [2.029, 4.231, 19.575], [0.009, 10.236, 19.567], [4.046, 10.247, 19.565], [2.022, 8.121, 19.674], [6.046, 8.118, 19.686], [4.042, 2.149, 19.642], [0.019, 2.14, 19.625], [0.019, 6.026, 19.736], [4.033, 6.029, 19.72], [2.022, 0.015, 19.732], [6.043, 0.045, 19.792]]}, "structure_relaxed_in_r2scan": {"lattice_angstrom": [[8.029, 0.0, 0.0], [0.0, 12.044, 0.0], [2.066, 2.118, 36.424]], "species": ["Ni", "Ni", "Ni", "Ni", "Ni", "Ni", "Ni", "Ni", "Ga", "Ga", "Ga", "Ga", "Ga", "Ga", "Ga", "Ga", "Ga", "Ga", "Ga", "Ga", "Ni", "Ni", "Ni", "Ni", "Ni", "Ni", "Ni", "As", "As", "As", "As", "As", "As", "Al", "Al", "Al", "Al", "Al", "Al", "As", "As", "As", "As", "As", "As", "Ga", "Ga", "Ga", "Ga", "Ga", "Ga", "As", "As", "As", "As", "As", "As", "Al", "Al", "Al", "Al", "Al", "Al", "As", "As", "As", "As", "As", "As", "Ga", "Ga", "Ga", "Ga", "Ga", "Ga", "As", "As", "As", "As", "As", "As", "Al", "Al", "Al", "Al", "Al", "Al", "As", "As", "As", "As", "As", "As", "Ga", "Ga", "Ga", "Ga", "Ga", "Ga", "As", "As", "As", "As", "As", "As", "Al", "Al", "Al", "Al", "Al", "Al", "As", "As", "As", "As", "As", "As", "Ga", "Ga", "Ga", "Ga", "Ga", "Ga", "As", "As", "As", "As", "As", "As", "Ni", "Ni", "Ni", "Ni", "Ni", "Ni", "Ni", "Ni", "Ga", "Ga", "Ga", "Ga", "Ga", "Ga", "Ga", "Ga", "Ga", "Ga", "Ga", "Ga", "Ni", "Ni", "Ni", "Ni", "Ni", "Ni", "Ni", "Ni", "Ga", "Ga", "Ga", "Ga", "Ga", "Ga", "Ga", "Ga", "Ga", "Ga", "Ga", "Ga", "Ni", "Ni", "Ni", "Ni", "Ni", "Ni", "Ni", "Ni", "Ga", "Ga", "Ga", "Ga", "Ga", "Ga", "Ga", "Ga", "Ga", "Ga", "Ga", "Ga"], "cartesian_positions_angstrom": [[1.966, 6.136, -15.436], [5.982, 6.116, -15.418], [7.986, 0.12, -15.418], [3.995, 0.124, -15.375], [7.991, 7.934, -15.345], [3.977, 7.934, -15.328], [1.968, 1.922, -15.301], [5.962, 1.91, -15.272], [1.975, 4.144, -14.037], [7.995, 10.122, -14.06], [5.965, 4.083, -13.989], [5.977, 8.11, -14.003], [1.978, 8.122, -14.007], [7.942, 2.125, -13.962], [1.971, 11.965, -13.944], [3.981, 10.203, -13.903], [6.022, 11.963, -13.92], [3.992, 2.069, -13.874], [7.981, 5.984, -13.852], [3.975, 5.999, -13.807], [7.994, 8.164, -12.65], [3.974, 8.187, -12.625], [8.001, 4.013, -12.548], [1.905, 2.059, -12.584], [3.946, 4.0, -12.529], [6.035, 10.045, -12.502], [1.909, 10.071, -12.48], [1.27, 0.047, -11.394], [6.678, 12.049, -11.384], [5.98, 3.996, -11.357], [1.961, 7.96, -11.347], [5.998, 7.947, -11.338], [1.95, 4.122, -11.32], [6.073, 1.99, -9.979], [1.982, 2.041, -9.982], [1.981, 10.04, -9.969], [6.073, 10.027, -9.97], [6.012, 5.966, -9.916], [1.984, 6.055, -9.821], [4.022, 1.952, -8.595], [4.024, 10.088, -8.586], [0.01, 2.023, -8.504], [0.011, 10.018, -8.501], [7.994, 6.023, -8.467], [4.021, 6.025, -8.489], [4.012, 3.978, -7.129], [4.016, 8.069, -7.122], [4.013, 12.043, -7.1], [0.004, 12.042, -7.101], [-0.004, 4.009, -7.068], [-0.002, 8.036, -7.066], [6.022, 0.001, -5.678], [6.005, 4.006, -5.673], [6.009, 8.039, -5.671], [2.009, -0.0, -5.674], [2.019, 4.006, -5.676], [2.02, 8.035, -5.673], [6.022, 10.037, -4.256], [6.022, 2.007, -4.256], [6.022, 6.022, -4.256], [2.007, 10.037, -4.256], [2.007, 2.007, -4.256], [2.007, 6.022, -4.256], [0.0, 10.037, -2.844], [0.0, 2.007, -2.844], [0.0, 6.022, -2.844], [4.015, 10.037, -2.844], [4.015, 2.007, -2.844], [4.015, 6.022, -2.844], [0.0, 0.0, -1.422], [8.029, 4.015, -1.422], [8.029, 8.029, -1.422], [4.015, 12.044, -1.422], [4.015, 4.015, -1.422], [4.015, 8.029, -1.422], [6.022, 0.0, 0.0], [6.022, 4.015, 0.0], [6.022, 8.029, 0.0], [2.007, 0.0, 0.0], [2.007, 4.015, 0.0], [2.007, 8.029, 0.0], [6.022, 10.037, 1.411], [6.022, 2.007, 1.411], [6.022, 6.022, 1.411], [2.007, 10.037, 1.411], [2.007, 2.007, 1.411], [2.007, 6.022, 1.411], [0.0, 10.037, 2.822], [0.0, 2.007, 2.822], [0.0, 6.022, 2.822], [4.015, 10.037, 2.822], [4.015, 2.007, 2.822], [4.015, 6.022, 2.822], [0.0, 0.0, 4.245], [8.029, 4.015, 4.245], [8.029, 8.029, 4.245], [4.015, 12.044, 4.245], [4.015, 4.015, 4.245], [4.015, 8.029, 4.245], [6.021, 0.003, 5.662], [6.022, 3.996, 5.67], [6.024, 8.03, 5.667], [2.008, 0.008, 5.666], [2.007, 3.995, 5.668], [2.007, 8.035, 5.666], [2.003, 6.015, 7.058], [6.033, 6.013, 7.069], [6.029, 10.042, 7.079], [2.011, 10.047, 7.082], [6.02, 1.993, 7.111], [1.997, 1.998, 7.119], [4.013, 5.998, 8.467], [4.022, 10.081, 8.498], [0.01, 5.973, 8.486], [0.006, 10.073, 8.5], [4.011, 1.976, 8.531], [8.018, 1.973, 8.536], [0.023, 8.012, 9.805], [4.025, 8.025, 9.813], [3.991, 4.004, 9.911], [8.015, 3.978, 9.956], [4.02, 0.001, 10.022], [8.031, -0.004, 10.019], [6.045, 8.046, 11.296], [2.024, 8.178, 11.315], [2.013, 3.973, 11.354], [5.976, 4.11, 11.359], [2.014, 11.964, 11.414], [6.025, 11.984, 11.42], [4.02, 8.071, 12.525], [0.032, 8.104, 12.535], [6.042, 2.041, 12.601], [1.976, 1.981, 12.597], [8.006, 3.92, 12.71], [6.034, 9.944, 12.691], [6.091, 6.127, 12.706], [2.022, 9.985, 12.722], [0.142, 6.094, 13.871], [3.986, 6.09, 13.881], [0.008, 10.087, 13.947], [4.037, 10.073, 13.949], [2.083, 3.96, 13.965], [6.014, 0.145, 14.022], [4.016, 2.004, 14.014], [2.039, 0.144, 14.046], [5.969, 3.928, 14.054], [0.009, 1.935, 14.073], [2.037, 7.985, 14.142], [6.055, 8.038, 14.211], [0.039, 4.143, 15.357], [2.022, 10.176, 15.375], [6.038, 10.181, 15.384], [4.001, 4.151, 15.375], [2.048, 5.932, 15.425], [6.037, 5.929, 15.438], [0.007, 11.977, 15.496], [4.036, 11.978, 15.5], [4.031, 2.155, 16.743], [0.017, 2.164, 16.751], [6.038, 8.197, 16.813], [2.028, 8.198, 16.796], [0.024, 6.103, 16.778], [4.039, 6.115, 16.806], [2.025, 0.043, 16.857], [6.036, 0.043, 16.867], [6.044, 3.979, 16.908], [2.016, 3.973, 16.909], [0.022, 9.989, 16.899], [4.027, 9.995, 16.9], [6.047, 6.19, 18.157], [2.025, 6.192, 18.156], [0.013, 0.188, 18.178], [4.034, 0.198, 18.189], [6.044, 1.994, 18.311], [2.025, 1.991, 18.312], [0.016, 8.0, 18.314], [4.036, 8.012, 18.324], [6.036, 4.211, 19.584], [2.023, 4.211, 19.571], [0.008, 10.224, 19.552], [4.049, 10.237, 19.553], [2.02, 8.104, 19.663], [6.045, 8.094, 19.678], [4.041, 2.14, 19.648], [0.018, 2.135, 19.635], [0.019, 5.999, 19.707], [4.033, 6.002, 19.7], [2.022, 0.005, 19.717], [6.045, 0.033, 19.786]]}}, {"contact_face": "(01-11)", "contact_strains_percent": [0.9, -0.2], "area_angstrom2": 96.7, "formula": "Al21As48Ga84Ni38", "electron_barrier_eV": 0.87, "hole_barrier_eV": 0.87, "interface_energy_J_per_m2": 1.07, "rough_electron_barriers_at_the_semiconductors_upper_and_lower_faces_from_the_field_in_its_middle_eV": [0.79, 0.95], "k_mesh": [4, 2, 1], "largest_force_eV_per_angstrom": 0.041, "relaxation_settled": true, "thickest_mixed_layer_angstrom": 0.0, "contact_atoms": 98, "contact_atoms_over_3.6_angstrom_from_the_semiconductors": 70, "structure_from_the_learned_potential": {"lattice_angstrom": [[8.029, 0.0, 0.0], [0.0, 12.044, 0.0], [-2.01, 5.621, 36.556]], "species": ["Ni", "Ni", "Ni", "Ni", "Ga", "Ga", "Ga", "Ga", "Ga", "Ga", "Ga", "Ga", "Ni", "Ni", "Ni", "Ni", "Ga", "Ga", "Ga", "Ga", "Ni", "Ni", "Ni", "Ni", "Ga", "Ga", "Ga", "Ga", "Al", "Al", "Al", "As", "As", "As", "As", "As", "As", "Ga", "Ga", "Ga", "Ga", "Ga", "Ga", "As", "As", "As", "As", "As", "As", "Al", "Al", "Al", "Al", "Al", "Al", "As", "As", "As", "As", "As", "As", "Ga", "Ga", "Ga", "Ga", "Ga", "Ga", "As", "As", "As", "As", "As", "As", "Al", "Al", "Al", "Al", "Al", "Al", "As", "As", "As", "As", "As", "As", "Ga", "Ga", "Ga", "Ga", "Ga", "Ga", "As", "As", "As", "As", "As", "As", "Al", "Al", "Al", "Al", "Al", "Al", "As", "As", "As", "As", "As", "As", "Ga", "Ga", "Ga", "Ga", "Ga", "Ga", "As", "As", "As", "As", "As", "As", "Ga", "Ga", "Ni", "Ni", "Ga", "Ga", "Ga", "Ga", "Ga", "Ga", "Ni", "Ni", "Ni", "Ni", "Ga", "Ga", "Ga", "Ga", "Ga", "Ga", "Ga", "Ga", "Ni", "Ni", "Ni", "Ni", "Ga", "Ga", "Ga", "Ga", "Ni", "Ni", "Ni", "Ni", "Ga", "Ga", "Ga", "Ga", "Ga", "Ga", "Ga", "Ga", "Ni", "Ni", "Ni", "Ni", "Ga", "Ga", "Ga", "Ga", "Ni", "Ni", "Ni", "Ni", "Ga", "Ga", "Ga", "Ga", "Ga", "Ga", "Ga", "Ga", "Ni", "Ni", "Ni", "Ni", "Ga", "Ga", "Ga", "Ga"], "cartesian_positions_angstrom": [[6.024, 7.881, -13.985], [2.009, 7.887, -13.952], [4.022, 1.88, -13.976], [8.023, 1.88, -13.977], [6.022, 0.366, -13.763], [2.007, 0.323, -13.682], [0.014, 6.326, -13.56], [4.001, 6.327, -13.561], [6.025, 9.82, -12.578], [0.036, 3.848, -12.524], [3.976, 3.849, -12.525], [2.008, 9.811, -12.485], [4.007, 8.293, -12.219], [0.009, 8.292, -12.218], [6.023, 2.3, -12.182], [2.009, 2.288, -12.141], [4.01, 0.966, -11.725], [0.008, 0.966, -11.727], [6.022, 7.145, -11.576], [2.007, 7.125, -11.486], [6.024, 11.89, -11.37], [2.008, 11.854, -11.22], [7.994, 5.83, -10.997], [4.05, 5.83, -10.998], [6.019, 4.419, -10.981], [4.127, 10.401, -10.943], [7.921, 10.399, -10.942], [2.005, 4.452, -10.855], [6.024, 1.811, -9.847], [2.009, 1.724, -9.778], [2.008, 10.719, -9.202], [7.365, 5.989, -8.691], [4.678, 5.987, -8.69], [4.211, 10.038, -8.465], [7.838, 10.037, -8.462], [4.039, 2.05, -8.425], [8.009, 2.05, -8.425], [4.088, 7.94, -7.171], [7.96, 7.938, -7.17], [7.955, 4.116, -7.113], [4.087, 4.115, -7.113], [4.056, 0.024, -7.047], [7.998, 0.024, -7.047], [6.026, 0.003, -5.611], [6.022, 4.013, -5.616], [6.024, 8.023, -5.647], [2.012, -0.004, -5.657], [2.007, 4.067, -5.744], [2.01, 7.981, -5.772], [6.022, 10.037, -4.256], [6.022, 2.007, -4.256], [6.022, 6.022, -4.256], [2.007, 10.037, -4.256], [2.007, 2.007, -4.256], [2.007, 6.022, -4.256], [0.0, 10.037, -2.844], [0.0, 2.007, -2.844], [0.0, 6.022, -2.844], [4.015, 10.037, -2.844], [4.015, 2.007, -2.844], [4.015, 6.022, -2.844], [0.0, 0.0, -1.422], [8.029, 4.015, -1.422], [8.029, 8.029, -1.422], [4.015, 12.044, -1.422], [4.015, 4.015, -1.422], [4.015, 8.029, -1.422], [6.022, 0.0, 0.0], [6.022, 4.015, 0.0], [6.022, 8.029, 0.0], [2.007, 0.0, 0.0], [2.007, 4.015, 0.0], [2.007, 8.029, 0.0], [6.022, 10.037, 1.411], [6.022, 2.007, 1.411], [6.022, 6.022, 1.411], [2.007, 10.037, 1.411], [2.007, 2.007, 1.411], [2.007, 6.022, 1.411], [0.0, 10.037, 2.822], [0.0, 2.007, 2.822], [0.0, 6.022, 2.822], [4.015, 10.037, 2.822], [4.015, 2.007, 2.822], [4.015, 6.022, 2.822], [0.0, 0.0, 4.245], [8.029, 4.015, 4.245], [8.029, 8.029, 4.245], [4.015, 12.044, 4.245], [4.015, 4.015, 4.245], [4.015, 8.029, 4.245], [6.023, -0.008, 5.678], [6.022, 4.038, 5.685], [6.022, 8.004, 5.67], [2.008, -0.008, 5.678], [2.008, 4.038, 5.684], [2.008, 8.004, 5.669], [2.007, 2.021, 7.055], [6.021, 2.021, 7.055], [6.02, 10.005, 7.056], [2.006, 10.005, 7.056], [2.005, 6.033, 7.132], [6.02, 6.033, 7.132], [8.028, 9.952, 8.468], [4.013, 9.952, 8.468], [4.014, 2.03, 8.472], [8.029, 2.03, 8.472], [4.012, 6.051, 8.583], [8.026, 6.051, 8.583], [8.03, 11.998, 9.758], [4.014, 11.998, 9.758], [4.017, 4.005, 9.939], [0.002, 4.004, 9.939], [8.028, 8.052, 10.048], [4.013, 8.052, 10.048], [6.02, 0.015, 11.262], [2.006, 0.016, 11.263], [6.024, 3.959, 11.369], [2.009, 3.959, 11.37], [2.005, 8.196, 11.519], [6.02, 8.195, 11.519], [1.998, 5.914, 12.721], [6.013, 5.913, 12.722], [6.018, 10.22, 12.894], [2.003, 10.221, 12.894], [6.022, 2.083, 12.973], [2.007, 2.085, 12.976], [4.009, 11.62, 12.99], [8.024, 11.62, 12.99], [4.012, 9.11, 13.705], [8.027, 9.11, 13.705], [6.02, 7.82, 14.053], [2.005, 7.82, 14.053], [4.013, 1.539, 14.246], [8.026, 1.539, 14.246], [4.007, 6.125, 14.39], [8.022, 6.125, 14.39], [2.001, 12.019, 14.684], [6.016, -0.025, 14.684], [4.012, 3.618, 15.402], [8.026, 3.618, 15.401], [6.02, 9.598, 15.685], [2.004, 9.597, 15.686], [2.004, 2.137, 15.766], [6.019, 2.136, 15.768], [8.026, 8.111, 15.877], [4.012, 8.111, 15.877], [2.004, 6.843, 16.34], [4.012, 0.904, 16.534], [6.019, 6.843, 16.34], [8.027, 0.904, 16.534], [6.02, 11.612, 17.042], [8.026, 5.603, 16.858], [2.004, 11.612, 17.042], [4.012, 5.604, 16.86], [8.026, 10.067, 17.351], [2.004, 4.056, 17.214], [4.012, 10.067, 17.348], [6.018, 4.056, 17.214], [8.026, 7.561, 18.363], [2.004, 1.587, 18.37], [4.011, 7.562, 18.362], [6.02, 1.587, 18.369], [2.003, 6.03, 18.653], [4.012, 0.007, 18.744], [6.02, 6.03, 18.653], [8.027, 0.01, 18.746], [4.012, 4.759, 19.166], [6.021, 10.823, 19.31], [8.027, 4.754, 19.162], [2.004, 10.823, 19.31], [8.027, 9.546, 19.803], [2.005, 3.538, 19.756], [4.012, 9.549, 19.798], [6.019, 3.538, 19.756], [2.005, 8.008, 20.092], [4.012, 1.978, 20.115], [6.016, 8.009, 20.091], [8.027, 1.977, 20.126], [1.986, 5.522, 21.143], [4.012, 11.523, 21.242], [6.037, 5.522, 21.143], [8.027, 11.529, 21.241], [4.013, 3.969, 21.49], [6.025, 9.984, 21.545], [8.027, 3.969, 21.494], [1.999, 9.984, 21.544], [6.026, 2.709, 22.055], [8.027, 8.731, 22.089], [2.0, 2.71, 22.055], [4.012, 8.768, 22.09]]}, "structure_relaxed_in_r2scan": {"lattice_angstrom": [[8.029, 0.0, 0.0], [0.0, 12.044, 0.0], [-2.011, 5.668, 36.552]], "species": ["Ni", "Ni", "Ni", "Ni", "Ga", "Ga", "Ga", "Ga", "Ga", "Ga", "Ga", "Ga", "Ni", "Ni", "Ni", "Ni", "Ga", "Ga", "Ga", "Ga", "Ni", "Ni", "Ni", "Ni", "Ga", "Ga", "Ga", "Ga", "Al", "Al", "Al", "As", "As", "As", "As", "As", "As", "Ga", "Ga", "Ga", "Ga", "Ga", "Ga", "As", "As", "As", "As", "As", "As", "Al", "Al", "Al", "Al", "Al", "Al", "As", "As", "As", "As", "As", "As", "Ga", "Ga", "Ga", "Ga", "Ga", "Ga", "As", "As", "As", "As", "As", "As", "Al", "Al", "Al", "Al", "Al", "Al", "As", "As", "As", "As", "As", "As", "Ga", "Ga", "Ga", "Ga", "Ga", "Ga", "As", "As", "As", "As", "As", "As", "Al", "Al", "Al", "Al", "Al", "Al", "As", "As", "As", "As", "As", "As", "Ga", "Ga", "Ga", "Ga", "Ga", "Ga", "As", "As", "As", "As", "As", "As", "Ga", "Ga", "Ni", "Ni", "Ga", "Ga", "Ga", "Ga", "Ga", "Ga", "Ni", "Ni", "Ni", "Ni", "Ga", "Ga", "Ga", "Ga", "Ga", "Ga", "Ga", "Ga", "Ni", "Ni", "Ni", "Ni", "Ga", "Ga", "Ga", "Ga", "Ni", "Ni", "Ni", "Ni", "Ga", "Ga", "Ga", "Ga", "Ga", "Ga", "Ga", "Ga", "Ni", "Ni", "Ni", "Ni", "Ga", "Ga", "Ga", "Ga", "Ni", "Ni", "Ni", "Ni", "Ga", "Ga", "Ga", "Ga", "Ga", "Ga", "Ga", "Ga", "Ni", "Ni", "Ni", "Ni", "Ga", "Ga", "Ga", "Ga"], "cartesian_positions_angstrom": [[6.022, 7.87, -13.978], [2.007, 7.867, -13.961], [4.024, 1.858, -13.949], [8.02, 1.858, -13.949], [6.022, 0.336, -13.746], [2.007, 0.288, -13.651], [0.014, 6.319, -13.548], [4.0, 6.319, -13.548], [6.022, 9.813, -12.586], [0.059, 3.823, -12.494], [3.955, 3.823, -12.494], [2.007, 9.806, -12.52], [3.996, 8.298, -12.219], [0.018, 8.298, -12.219], [6.022, 2.31, -12.186], [2.007, 2.281, -12.142], [4.008, 0.955, -11.714], [0.007, 0.955, -11.714], [6.022, 7.175, -11.553], [2.007, 7.156, -11.426], [6.022, 11.878, -11.356], [2.008, 11.828, -11.211], [7.995, 5.838, -11.006], [4.048, 5.838, -11.006], [6.022, 4.456, -11.049], [4.103, 10.38, -10.944], [7.941, 10.38, -10.943], [2.007, 4.465, -10.85], [6.023, 1.768, -9.856], [2.008, 1.689, -9.769], [2.01, 10.805, -9.139], [7.355, 5.99, -8.683], [4.688, 5.99, -8.683], [4.209, 10.045, -8.464], [7.841, 10.043, -8.465], [4.042, 2.066, -8.424], [8.003, 2.066, -8.424], [4.083, 7.943, -7.178], [7.963, 7.942, -7.177], [7.952, 4.127, -7.109], [4.092, 4.127, -7.109], [4.056, 0.036, -7.052], [7.991, 0.035, -7.052], [6.023, 0.004, -5.614], [6.022, 4.013, -5.611], [6.022, 8.024, -5.654], [2.009, 0.0, -5.659], [2.007, 4.064, -5.737], [2.008, 7.986, -5.769], [6.022, 10.037, -4.256], [6.022, 2.007, -4.256], [6.022, 6.022, -4.256], [2.007, 10.037, -4.256], [2.007, 2.007, -4.256], [2.007, 6.022, -4.256], [0.0, 10.037, -2.844], [0.0, 2.007, -2.844], [0.0, 6.022, -2.844], [4.015, 10.037, -2.844], [4.015, 2.007, -2.844], [4.015, 6.022, -2.844], [0.0, 0.0, -1.422], [8.029, 4.015, -1.422], [8.029, 8.029, -1.422], [4.015, 12.044, -1.422], [4.015, 4.015, -1.422], [4.015, 8.029, -1.422], [6.022, 0.0, 0.0], [6.022, 4.015, 0.0], [6.022, 8.029, 0.0], [2.007, 0.0, 0.0], [2.007, 4.015, 0.0], [2.007, 8.029, 0.0], [6.022, 10.037, 1.411], [6.022, 2.007, 1.411], [6.022, 6.022, 1.411], [2.007, 10.037, 1.411], [2.007, 2.007, 1.411], [2.007, 6.022, 1.411], [0.0, 10.037, 2.822], [0.0, 2.007, 2.822], [0.0, 6.022, 2.822], [4.015, 10.037, 2.822], [4.015, 2.007, 2.822], [4.015, 6.022, 2.822], [0.0, 0.0, 4.245], [8.029, 4.015, 4.245], [8.029, 8.029, 4.245], [4.015, 12.044, 4.245], [4.015, 4.015, 4.245], [4.015, 8.029, 4.245], [6.022, -0.009, 5.67], [6.022, 4.043, 5.672], [6.022, 8.002, 5.66], [2.007, -0.009, 5.67], [2.007, 4.042, 5.672], [2.007, 8.002, 5.659], [2.006, 2.022, 7.052], [6.02, 2.022, 7.052], [6.02, 10.002, 7.059], [2.006, 10.002, 7.059], [2.006, 6.032, 7.136], [6.021, 6.032, 7.136], [8.028, 9.953, 8.466], [4.013, 9.956, 8.468], [4.013, 2.033, 8.458], [8.028, 2.033, 8.457], [4.013, 6.046, 8.579], [8.028, 6.046, 8.58], [8.027, 12.004, 9.76], [4.012, 12.007, 9.765], [4.013, 3.998, 9.944], [-0.002, 3.997, 9.944], [8.027, 8.049, 10.052], [4.012, 8.049, 10.051], [6.022, 0.041, 11.239], [2.001, 0.041, 11.239], [6.02, 3.954, 11.362], [2.005, 3.954, 11.362], [2.005, 8.169, 11.51], [6.019, 8.169, 11.51], [2.0, 5.892, 12.744], [6.017, 5.892, 12.744], [6.018, 10.216, 12.859], [2.003, 10.216, 12.859], [6.014, 2.093, 12.982], [2.008, 2.093, 12.983], [4.01, 11.618, 13.031], [8.025, 11.617, 13.04], [4.011, 9.094, 13.714], [8.025, 9.093, 13.718], [6.016, 7.847, 14.05], [2.006, 7.846, 14.051], [4.011, 1.536, 14.245], [8.025, 1.541, 14.245], [4.009, 6.119, 14.404], [8.024, 6.125, 14.4], [2.003, 12.02, 14.698], [6.018, -0.024, 14.698], [4.011, 3.609, 15.397], [8.025, 3.611, 15.392], [6.019, 9.595, 15.699], [2.002, 9.595, 15.699], [2.005, 2.115, 15.815], [6.016, 2.115, 15.815], [8.025, 8.112, 15.894], [4.011, 8.111, 15.891], [2.002, 6.85, 16.342], [4.01, 0.86, 16.513], [6.018, 6.85, 16.342], [8.025, 0.868, 16.517], [6.023, 11.607, 17.057], [8.025, 5.602, 16.859], [1.998, 11.607, 17.057], [4.01, 5.602, 16.872], [8.025, 10.059, 17.37], [1.999, 4.065, 17.207], [4.011, 10.06, 17.369], [6.022, 4.065, 17.207], [8.025, 7.558, 18.37], [2.006, 1.589, 18.358], [4.01, 7.561, 18.374], [6.014, 1.589, 18.358], [2.003, 6.036, 18.66], [4.011, 0.011, 18.756], [6.018, 6.036, 18.66], [8.025, 0.008, 18.766], [4.01, 4.752, 19.166], [6.017, 10.833, 19.318], [8.025, 4.747, 19.153], [2.004, 10.833, 19.318], [8.025, 9.541, 19.808], [2.0, 3.536, 19.763], [4.01, 9.547, 19.806], [6.022, 3.536, 19.763], [2.005, 8.017, 20.11], [4.011, 2.0, 20.112], [6.016, 8.017, 20.11], [8.025, 1.999, 20.119], [1.983, 5.529, 21.155], [4.011, 11.539, 21.248], [6.038, 5.529, 21.155], [8.025, 11.536, 21.25], [4.011, 4.0, 21.478], [6.022, 10.002, 21.557], [8.025, 3.997, 21.481], [1.999, 10.002, 21.556], [6.021, 2.727, 22.061], [8.025, 8.742, 22.087], [2.0, 2.727, 22.061], [4.011, 8.786, 22.091]]}}], "notes_on_the_results": {"notes": ["the chemical potentials given are in the middle of the range that the two crystals allow; the search could add or remove atoms at those, as if from a reservoir, and the interface energy includes what that gained; had the two crystals been their only source, with pure elements left over, the same cells would give about 1.5 J/m², or less if those elements reacted in turn"]}, "run_times": ["structure search with the learned potential PET-MAD, 6 runs (141 to 191 atoms): 611 to 1,061 s each on 16 vCPUs (AMD EPYC, Intel Xeon).", "r²SCAN relaxation in our DFT code, 2 runs (189 to 191 atoms): 302 to 409 s each on 16 vCPUs (AMD EPYC).", "r²SCAN single point in our DFT code (189 atoms): 314 s on 60 vCPUs (AMD EPYC).", "r²SCAN single point in our DFT code (191 atoms): 133 s on 60 vCPUs (AMD EPYC)."]}